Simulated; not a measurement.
{"formula": "BaWO4", "space_group": "I4_1/a", "property": "point defect", "of": {"defect": "Sm on Ba's site"}, "method": {"name": "r²SCAN supercell at one k-point, searched from several starting structures in PBEsol, corrected for its size, and set against HSE06's band edges, with the 4f electrons of Sm held in the core, as many as Sm³⁺ has", "program": "VASP 6.6.1, with our DFT code for the band edges and the permittivity, and pydefect 0.10.1 for the correction", "known_error": "This sort of defect wasn't checked systematically, but donors' levels deeper than 0.1 eV were 0.4 eV from measured ones on average, and anion vacancies' 0.6 eV; any level at which the 4f shell of Sm gains or loses an electron is missing, and so is any charge that needs one; formation energies were 0.5 eV off for Schottky and Frenkel pairs, nearly all in halides, and a like calculation of neutral oxygen vacancies was 0.8 eV off."}, "notes": ["Charges from +1 to −3 were calculated, in a supercell of 60 atoms whose images lie 10.9 Å apart. There, at one mean-value k-point, away from Γ, VASP relaxed 17 defect structures with PBEsol, and then, with r²SCAN, the best at each charge that the defect held. A relaxation stops, often at its first step in the second functional, once it is predicted to gain under 4 meV more in the first or 8 meV in the second, and that gain is counted. One that runs out of steps may have up to 50 meV left. The size correction (after Kumagai and Oba) uses a static permittivity of 7.6 to 9.2 by axis.", "The band edges are HSE06's, by our DFT code, 6.3 eV apart. Aligned by the mean electrostatic potential, HSE06's valence-band top lies 0.71 eV below r²SCAN's, and its conduction-band bottom 0.42 eV above r²SCAN's, whose gap is 5.19 eV with the supercell's settings. These values leave out spin–orbit coupling, which narrows the ground state's gap by 0.05 eV. Unless it is said below, a deep level stays put while those edges move, so its depth changes by that edge's shift.", "The remaining notes are on the crystal's structure and ground state.", "In a wide-gap oxide of Ti, V, Nb, Ta, Mo or W, the gap in r²SCAN is typically 0 to 15% below the measured edge of absorption, by our tests."], "caution": "Some of these results are doubtful; see the notes after them.", "values": {"stable_charges": null, "transition_levels": null, "formation_energy_with_fermi_level_at_valence_band_top_eV": null, "formation_energy_with_fermi_level_in_mid_gap_eV": null}, "structure": {"origin_choice": 2, "cell": {"a": 5.644, "c": 12.683}, "sites": [["Ba", "4a", 0, 0.25, 0.125], ["W", "4b", 0, 0.25, 0.625], ["O", "16f", 0.125, 0.0197, 0.7036]], "relaxed_in": "r²SCAN", "starting_structure": "a calculated one from the Materials Project"}, "ground_state": {"method": "r²SCAN", "program": "our DFT code", "energy_above_hull_meV_per_atom": 0, "magnetic_order": "none"}, "notes_on_the_results": {"notes": ["The defect's levels aren't settled, since at a charge of −1 the whole cell rearranged. Started from the same rearrangement, the perfect supercell gains nothing that matters in PBEsol, so the rearrangement is the defect's own, and reaches too far for this cell.", "The study goes on without counting those runs of the defect, so none of the numbers below is settled. As the Fermi level rises through the gap, the defect's charge goes from +1 to 0. (+1/0) lies 4.86 eV above the valence-band top and 1.46 eV below the conduction-band bottom: its electron traps itself on a single W (one with 4 O neighbours). That comes from the closed shell's own orbital, counted from the band edge, which avoids the self-interaction that spreads such a carrier. This level moves with that edge, so HSE06's shift is no part of its depth.", "At a charge of +1, it has 8 O at 2.47 to 2.51 Å, where Ba had 8 O at 2.75 to 2.79 Å. At a charge of 0 the defect has the trapped electron. 68% of its orbital is on one W, with 20% in all on three O nearby. The W's 4 bonds to O, of 1.78 to 1.82 Å, lengthen by between 0.05 and 0.08 Å.", "Formation energy, not settled: −0.80 eV with the Fermi level in mid-gap (−3.96 eV at the valence-band top and 0.90 eV at the conduction-band bottom), under the conditions of growth that favour the defect most, with chemical potentials, counted from the elements at 0 K, of −5.01 eV for Sm and −4.31 eV for Ba, in equilibrium with elemental W, solid Sm₂W₂O₉ (structure by analogy) and solid Sm₂WO₆ from the Materials Project. Where the energy is below zero, the defect would form until it had moved the Fermi level.", "At a charge of 0 the defect can capture a hole from the valence-band top, which frees 4.86 eV. Its luminescence isn't settled, since its levels aren't, so these numbers are only for information. The atoms then move, by 2.9 amu^½ Å in mass-weighted distance, and give 1.19 eV to phonons, so the emission peaks at 3.67 eV. Of that relaxation, 0.31 eV is the correction for the cell's size, mostly for the ions' polarisation beyond it. The motion and its forces are only those within the cell. By the forces that set off that motion, the phonons' mean energy is 73 meV, and so the Huang–Rhys factor is 16. That makes the band 0.69 eV wide at half its height in the cold, and 0.74 eV at 300 K. The two states' parabolas cross 2.8 eV up, which is the classical barrier to capture without light. Any error in HSE06's gap passes into these energies.", "At a charge of −1 at least one starting structure didn't settle, or rearranged the whole cell, and is left out. The 4f electrons of Sm are held in the core, so any band edge, level or trapping that they would bring is left out. At a charge of −2, r²SCAN's own state would be stable. It is left out, since this method can't put a further electron's energy on the same footing as the trapped first one's, so the defect may well turn negative. At a charge of −1 the extra electrons spread widely from each of the search's usual starting structures that settled in PBEsol, whose conduction band lies too low. So four distorted starting structures were relaxed again at a k-point where that band lies 0.05 eV higher. The lowest structure that kept those electrons localised is the best at that charge back at the usual k-point, but its distortion reaches too far for this cell. A DX centre isn't ruled out.", "These further numbers aren't settled. A state at a charge of −1 isn't counted, since the whole cell rearranged. A state at a charge of −2 isn't counted, since this method can't put a further, loosely held electron on the same footing as the trapped first one. If they are counted, then by r²SCAN's own states, at +1, 0, −1, −2 and −3, without the trapped one, (0/−1) lies 0.49 eV below the conduction-band bottom, and (−1/−2) lies 0.43 eV below the conduction-band bottom.", "Places off the site weren't searched at a charge of +1, and so small an ion may lie lower at one. Only the nearest neighbours are listed, so longer bonds may be left out.", "The remaining notes are on the crystal's structure and ground state.", "The crystal's relaxation began in space group C2/c with 12 atoms in the primitive cell, and ended within 0.03 Å of the higher symmetry of space group I4_1/a."]}, "run_times": {"this_property": ["Our DFT code, r²SCAN single point, 2 runs (12 atoms): 8 s (45 k-points) and 17 s (180 k-points) on 4 vCPUs (AMD EPYC).", "Our DFT code, HSE06 single point with band energies (12 atoms, 32 k-points, bands at 6 k-points): 72 s on 16 vCPUs (AMD EPYC).", "Our DFT code, r²SCAN single point with band energies (12 atoms, 112 k-points, bands at 4 k-points): 10 s on 4 vCPUs (AMD EPYC).", "Our DFT code, r²SCAN DFPT Γ-point phonons, permittivity and Born charges with their ground state (12 atoms, 45 k-points, further k-points of its own for the field's response): 12 s on 16 vCPUs (AMD EPYC).", "pydefect, finite-size charge corrections, 28 runs: 2 to 3 s each on 4 vCPUs (AMD EPYC), summing to 59 s.", "Its runs, timed or not, include those on the perfect crystal, and any on an element, but not those behind its hull of competing phases."]}}